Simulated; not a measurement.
{"material": "amorphous Sc₀.₇Al₀.₃O₁.₅ on SiGe₃", "family": "amorphous insulators on silicon, germanium and other cubic channels", "design": {"channel": "SiGe3", "host": "Sc", "guest": "Al", "share": 0.3, "nitrogen": 0}, "what": "one periodic stack of amorphous Sc₀.₇Al₀.₃O₁.₅ and SiGe₃(001), with two interfaces", "formula": "Al16Sc38Ge64O97Si24", "method": "A stack is periodic, with two abrupt interfaces on SiGe₃(001), and has no native oxide, interlayer, hydrogen or fixed charge. The insulator has just enough extra anions to take the electrons of the faces' cut bonds. The channel is an unstrained, ordered cell of eight atoms, and not a random alloy. The insulator was melted and quenched between the faces by the learned potential PET-MAD, with every mass set to 25 u, under restraints that keep the channel whole, its back bonds free of anions, the anions apart and the film unpolarised. Then r²SCAN relaxed it for up to about eight steps at one k-point, with the channel's inner planes held, and lined up the two sides by the potentials at their atoms. The insulator's edges are medians over 6 cells of the glass alone, which PET-MAD quenched and r²SCAN relaxed. They are from PBE0 with 1/ε∞ of exact exchange, in one snapshot of PET-MAD's zero-point and 300 K vibrations. The channel's edges are HSE06's at r²SCAN's lattice, with the valence edge raised as spin–orbit coupling raises r²SCAN's. The code is our DFT code, but for the channel's lattice and spin–orbit shift and the glass's ε∞, which are VASP's.", "check_against_measurements": {"summary": "This method failed its check, against internal photoemission from one group on 12 channels and photoemission from seven groups on silicon. Between channels, a change in the insulator's conduction edge over the channel's valence edge was 0.68 eV off (root mean square), where 0.5 was allowed and predicting no change gives 0.70. A change of insulator was 0.69 eV off for electrons, against 0.64, and 0.87 for holes, against 0.92. Without silica, both were about twice as far off as predicting no change. Against internal photoemission, the conduction edges of insulators other than silica lay 0.5 eV too low on silicon, on average, and 0.5 eV too high on germanium. Barriers for holes were 0.7 eV too high on average, and Al₂O₃'s and HfO₂'s on silicon 0.9 to 2.3 eV too high. Nine of the alloy channels weren't compared, SiGe among them. The channel's gap, which the barrier for electrons subtracts, is unchecked, as are the density, the permittivity and the bonds.", "properties": {}}, "caveats": ["The potential feels no long-range field, and it sets where the ions near the interface end up, and so the interface's dipole. Melting eight pairs again in r²SCAN moved their mean barriers by up to 0.7 eV, and the standard errors leave that out.", "A stack has a gap if r²SCAN gives it over 0.3 eV at its one k-point. The others are averaged in, and the mean is unsound if they are the majority.", "By our own rule, a cell is partly crystallised if its cations' strongest Bragg peak is over half a perfect crystal's. Glassy ones have 0.15 to 0.4 of it, and some lie between.", "The hybrid's gaps of these glasses can miss those of real films by about 2 eV either way. Silica's is 9.9 eV against a measured 8.9 (Afanas'ev and Stesmans, 2000)."], "this_stack": {"electron_barrier_ev": 2.355, "hole_barrier_ev": 3.125, "r2scan_gap_at_one_k_point_ev": 1.163}, "mean_of_all_stacks": {"electron_barrier_ev": 2.578, "hole_barrier_ev": 2.902, "percent_with_a_gap": 90.0}, "partly_crystallised": false, "strongest_bragg_peak_of_the_cations": 0.205, "mean_atom_of_the_channel_faces": {"bonds_to_insulator_anions": 2.0, "bonds_to_insulator_cations": 0.0, "bonds_along_the_face": 0.0, "share_with_under_four_bonds": 0.0}, "largest_force_left_ev_angstrom": 0.042, "quench_ps": 14.4, "structure_from_learned_potential": {"lattice_angstrom": [[11.229, 0.0, 0.0], [0.0, 11.229, 0.0], [0.0, 0.0, 31.673]], "sites_fractional": [["Ge", 0.9991, 0.9665, 0.4504], ["Ge", 0.2462, 0.261, 0.4463], ["Ge", 0.9908, 0.5134, 0.4412], ["Ge", 0.2894, 0.784, 0.4421], ["Ge", 0.4953, 0.999, 0.4424], ["Ge", 0.7661, 0.3042, 0.446], ["Ge", 0.4585, 0.4836, 0.4381], ["Ge", 0.7723, 0.7662, 0.4403], ["Ge", 0.3655, 0.1287, 0.4001], ["Ge", 0.3696, 0.6333, 0.3945], ["Ge", 0.875, 0.1281, 0.4092], ["Ge", 0.8745, 0.6324, 0.3934], ["Si", 0.1246, 0.3851, 0.4004], ["Si", 0.137, 0.8835, 0.3989], ["Si", 0.6216, 0.3891, 0.3981], ["Si", 0.6355, 0.8876, 0.3989], ["Si", 0.2519, 0.0032, 0.3543], ["Si", 0.2464, 0.5006, 0.3544], ["Si", 0.7569, 0.0086, 0.357], ["Si", 0.7486, 0.5025, 0.3539], ["Ge", 0.0007, 0.251, 0.3589], ["Ge", 0.0098, 0.7571, 0.3546], ["Ge", 0.5017, 0.2515, 0.3566], ["Ge", 0.5098, 0.7568, 0.3553], ["Ge", 0.1264, 0.1236, 0.3102], ["Ge", 0.3736, 0.3764, 0.3102], ["Ge", 0.1264, 0.6236, 0.3102], ["Ge", 0.3736, 0.8764, 0.3102], ["Ge", 0.6264, 0.1236, 0.3102], ["Ge", 0.8736, 0.3764, 0.3102], ["Ge", 0.6264, 0.6236, 0.3102], ["Ge", 0.8736, 0.8764, 0.3102], ["Ge", 0.0014, 0.9986, 0.2649], ["Ge", 0.2486, 0.2514, 0.2649], ["Ge", 0.0014, 0.4986, 0.2649], ["Ge", 0.2486, 0.7514, 0.2649], ["Ge", 0.5014, 0.9986, 0.2649], ["Ge", 0.7486, 0.2514, 0.2649], ["Ge", 0.5014, 0.4986, 0.2649], ["Ge", 0.7486, 0.7514, 0.2649], ["Ge", 0.3736, 0.1236, 0.2206], ["Ge", 0.3736, 0.6236, 0.2206], ["Ge", 0.8736, 0.1236, 0.2206], ["Ge", 0.8736, 0.6236, 0.2206], ["Si", 0.1264, 0.3764, 0.2206], ["Si", 0.1264, 0.8764, 0.2206], ["Si", 0.6264, 0.3764, 0.2206], ["Si", 0.6264, 0.8764, 0.2206], ["Si", 0.2486, 0.9986, 0.1773], ["Si", 0.2486, 0.4986, 0.1773], ["Si", 0.7486, 0.9986, 0.1773], ["Si", 0.7486, 0.4986, 0.1773], ["Ge", 0.0014, 0.2514, 0.1773], ["Ge", 0.0014, 0.7514, 0.1773], ["Ge", 0.5014, 0.2514, 0.1773], ["Ge", 0.5014, 0.7514, 0.1773], ["Ge", 0.1264, 0.1236, 0.133], ["Ge", 0.3736, 0.3764, 0.133], ["Ge", 0.1264, 0.6236, 0.133], ["Ge", 0.3736, 0.8764, 0.133], ["Ge", 0.6264, 0.1236, 0.133], ["Ge", 0.8736, 0.3764, 0.133], ["Ge", 0.6264, 0.6236, 0.133], ["Ge", 0.8736, 0.8764, 0.133], ["Ge", 0.9996, 0.0016, 0.085], ["Ge", 0.2501, 0.2506, 0.085], ["Ge", 0.0019, 0.4989, 0.0888], ["Ge", 0.2501, 0.7505, 0.088], ["Ge", 0.4984, 0.0038, 0.0861], ["Ge", 0.7512, 0.2463, 0.0865], ["Ge", 0.5027, 0.4987, 0.0849], ["Ge", 0.7443, 0.7572, 0.0849], ["Ge", 0.3665, 0.1178, 0.0381], ["Ge", 0.3718, 0.6267, 0.0415], ["Ge", 0.8736, 0.125, 0.0373], ["Ge", 0.8759, 0.6238, 0.0457], ["Si", 0.1269, 0.3816, 0.0433], ["Si", 0.1306, 0.877, 0.0442], ["Si", 0.6296, 0.3688, 0.042], ["Si", 0.6249, 0.8929, 0.039], ["Si", 0.2503, 0.98, 0.9947], ["Si", 0.2258, 0.5217, 0.9999], ["Si", 0.7323, 0.026, 0.9905], ["Si", 0.7759, 0.4786, 0.005], ["Ge", 0.9906, 0.2784, 0.9946], ["Ge", 0.0207, 0.7335, 0.0024], ["Ge", 0.5116, 0.2335, 0.9935], ["Ge", 0.4704, 0.7856, 0.9991], ["O", 0.7126, 0.6903, 0.4827], ["O", 0.519, 0.7285, 0.9498], ["O", 0.5516, 0.0484, 0.4919], ["Al", 0.4095, 0.8933, 0.7774], ["Sc", 0.9042, 0.0742, 0.8233], ["O", 0.463, 0.4233, 0.7149], ["Sc", 0.3844, 0.1841, 0.8808], ["O", 0.2618, 0.4064, 0.7921], ["O", 0.19, 0.712, 0.5645], ["O", 0.8359, 0.7834, 0.7753], ["Sc", 0.689, 0.8856, 0.7747], ["Sc", 0.887, 0.7778, 0.6294], ["Sc", 0.8125, 0.6851, 0.8372], ["O", 0.5363, 0.923, 0.6542], ["Sc", 0.841, 0.6683, 0.729], ["O", 0.6373, 0.7551, 0.8172], ["Al", 0.3112, 0.531, 0.8209], ["O", 0.3589, 0.2158, 0.7208], ["O", 0.1683, 0.0483, 0.9611], ["O", 0.6959, 0.527, 0.8149], ["O", 0.0968, 0.5273, 0.896], ["O", 0.4146, 0.8708, 0.4652], ["O", 0.0984, 0.1334, 0.8272], ["O", 0.9213, 0.8219, 0.5628], ["Sc", 0.685, 0.6442, 0.9217], ["O", 0.3235, 0.8025, 0.6438], ["O", 0.891, 0.0747, 0.5456], ["O", 0.331, 0.524, 0.8757], ["O", 0.7012, 0.3048, 0.4975], ["O", 0.4511, 0.0094, 0.565], ["O", 0.2731, 0.9172, 0.8088], ["O", 0.0368, 0.2704, 0.9405], ["O", 0.0355, 0.5854, 0.4884], ["O", 0.6786, 0.5342, 0.5553], ["O", 0.0355, 0.0295, 0.6807], ["O", 0.3811, 0.9422, 0.7258], ["Sc", 0.566, 0.6118, 0.6032], ["O", 0.81, 0.3238, 0.5987], ["Al", 0.3072, 0.0719, 0.7134], ["O", 0.7428, 0.7931, 0.8884], ["O", 0.6566, 0.1635, 0.5696], ["O", 0.0512, 0.3354, 0.7603], ["Sc", 0.1148, 0.5122, 0.7602], ["O", 0.4691, 0.2767, 0.6235], ["O", 0.6968, 0.5471, 0.9714], ["O", 0.745, 0.685, 0.61], ["O", 0.0151, 0.2901, 0.676], ["Al", 0.1105, 0.6658, 0.8651], ["Sc", 0.331, 0.6153, 0.5365], ["O", 0.4695, 0.7546, 0.7579], ["Sc", 0.375, 0.3233, 0.6714], ["O", 0.7975, 0.3076, 0.9009], ["O", 0.4165, 0.2073, 0.8212], ["O", 0.0975, 0.171, 0.6013], ["O", 0.7468, 0.9814, 0.8241], ["Sc", 0.9225, 0.413, 0.7123], ["Al", 0.0493, 0.5641, 0.6531], ["O", 0.9025, 0.8412, 0.463], ["Al", 0.6826, 0.9858, 0.6624], ["O", 0.7924, 0.9417, 0.6236], ["Sc", 0.7265, 0.1966, 0.7265], ["O", 0.1869, 0.0834, 0.7476], ["Sc", 0.4535, 0.7883, 0.6884], ["Sc", 0.525, 0.872, 0.5301], ["O", 0.4465, 0.4973, 0.5727], ["O", 0.2431, 0.3485, 0.6313], ["Sc", 0.6088, 0.9021, 0.8617], ["Sc", 0.6467, 0.227, 0.9112], ["O", 0.1778, 0.6151, 0.8139], ["O", 0.6471, 0.4577, 0.6352], ["O", 0.5699, 0.0889, 0.8794], ["Sc", 0.7893, 0.3683, 0.8393], ["Sc", 0.3454, 0.3542, 0.576], ["Al", 0.5697, 0.4867, 0.8461], ["Sc", 0.8138, 0.2375, 0.5455], ["Sc", 0.4263, 0.3113, 0.7672], ["O", 0.5517, 0.5898, 0.8863], ["O", 0.442, 0.8365, 0.8709], ["O", 0.9733, 0.7422, 0.8604], ["O", 0.2366, 0.7219, 0.4887], ["Al", 0.5272, 0.1343, 0.5399], ["O", 0.3521, 0.8849, 0.9778], ["O", 0.0763, 0.9559, 0.5], ["Sc", 0.9366, 0.4261, 0.9098], ["Al", 0.1893, 0.7837, 0.6141], ["O", 0.8927, 0.5525, 0.6686], ["O", 0.3688, 0.3607, 0.454], ["O", 0.4761, 0.5436, 0.4895], ["Sc", 0.047, 0.1792, 0.7235], ["Sc", 0.8161, 0.4994, 0.6074], ["O", 0.2287, 0.7615, 0.8842], ["O", 0.728, 0.9604, 0.7171], ["Sc", 0.5675, 0.4281, 0.5255], ["O", 0.8843, 0.404, 0.4576], ["O", 0.2785, 0.4604, 0.9579], ["Sc", 0.609, 0.5015, 0.6946], ["O", 0.779, 0.2094, 0.8138], ["Al", 0.8179, 0.9482, 0.5667], ["O", 0.7859, 0.9668, 0.9493], ["Al", 0.1297, 0.0502, 0.6369], ["Sc", 0.0699, 0.7672, 0.5215], ["Sc", 0.9009, 0.8732, 0.9086], ["O", 0.48, 0.2621, 0.9382], ["O", 0.1894, 0.1949, 0.4918], ["O", 0.9396, 0.5458, 0.7576], ["O", 0.971, 0.7844, 0.9541], ["O", 0.2777, 0.0757, 0.6584], ["Sc", 0.4041, 0.6841, 0.9026], ["O", 0.9001, 0.7975, 0.6915], ["Sc", 0.6492, 0.2679, 0.6234], ["Al", 0.296, 0.895, 0.8655], ["O", 0.1739, 0.9367, 0.6025], ["Al", 0.0908, 0.313, 0.6282], ["O", 0.2752, 0.0414, 0.8843], ["O", 0.8845, 0.4036, 0.9806], ["O", 0.9722, 0.3667, 0.8485], ["O", 0.8894, 0.1288, 0.7423], ["Al", 0.2268, 0.4403, 0.9063], ["O", 0.9685, 0.0275, 0.8842], ["O", 0.0375, 0.4543, 0.6112], ["O", 0.1219, 0.5216, 0.6992], ["O", 0.0672, 0.7109, 0.6366], ["O", 0.6781, 0.1439, 0.6673], ["O", 0.2253, 0.2927, 0.8835], ["O", 0.1298, 0.6233, 0.9867], ["O", 0.7532, 0.3674, 0.7121], ["O", 0.2278, 0.4631, 0.5435], ["Sc", 0.9221, 0.9454, 0.725], ["O", 0.9122, 0.5791, 0.5588], ["O", 0.8172, 0.5527, 0.8873], ["O", 0.6945, 0.8744, 0.5437], ["O", 0.4597, 0.2746, 0.5349], ["Al", 0.1486, 0.0125, 0.7945], ["O", 0.5972, 0.3359, 0.8571], ["O", 0.0053, 0.9589, 0.7834], ["Sc", 0.0678, 0.135, 0.5359], ["Sc", 0.1106, 0.1225, 0.9062], ["O", 0.5312, 0.97, 0.8001], ["O", 0.4673, 0.7307, 0.5602], ["Sc", 0.1193, 0.3063, 0.8222], ["O", 0.6445, 0.1392, 0.9751], ["O", 0.665, 0.6283, 0.7359], ["Sc", 0.7771, 0.6905, 0.5425], ["Sc", 0.0461, 0.4664, 0.5428], ["O", 0.5186, 0.6417, 0.664], ["O", 0.582, 0.2215, 0.7606], ["Sc", 0.381, 0.9643, 0.6209], ["Al", 0.575, 0.6462, 0.7822], ["O", 0.4663, 0.5379, 0.8051], ["Sc", 0.5982, 0.146, 0.8171], ["O", 0.9888, 0.2956, 0.5334]]}, "structure_after_r2scan": {"lattice_angstrom": [[11.229, 0.0, 0.0], [0.0, 11.229, 0.0], [0.0, 0.0, 31.673]], "sites_fractional": [["Ge", 0.9921, 0.9597, 0.4497], ["Ge", 0.2452, 0.2567, 0.4484], ["Ge", 0.9841, 0.5084, 0.4416], ["Ge", 0.2808, 0.7753, 0.4413], ["Ge", 0.4873, 0.9894, 0.4419], ["Ge", 0.7627, 0.3009, 0.4464], ["Ge", 0.4547, 0.4797, 0.438], ["Ge", 0.7684, 0.7593, 0.4397], ["Ge", 0.3608, 0.1244, 0.4009], ["Ge", 0.3662, 0.6285, 0.3941], ["Ge", 0.8711, 0.1257, 0.4098], ["Ge", 0.8719, 0.6285, 0.3929], ["Si", 0.1238, 0.3826, 0.4026], ["Si", 0.1328, 0.8811, 0.3987], ["Si", 0.6206, 0.387, 0.3987], ["Si", 0.6327, 0.8841, 0.3998], ["Si", 0.2493, 0.0006, 0.3539], ["Si", 0.2431, 0.4968, 0.3542], ["Si", 0.7542, 0.0057, 0.357], ["Si", 0.7465, 0.4996, 0.3532], ["Ge", 0.0001, 0.25, 0.3593], ["Ge", 0.0079, 0.7543, 0.354], ["Ge", 0.4995, 0.2488, 0.3569], ["Ge", 0.5075, 0.7544, 0.3553], ["Ge", 0.1264, 0.1236, 0.3102], ["Ge", 0.3736, 0.3764, 0.3102], ["Ge", 0.1264, 0.6236, 0.3102], ["Ge", 0.3736, 0.8764, 0.3102], ["Ge", 0.6264, 0.1236, 0.3102], ["Ge", 0.8736, 0.3764, 0.3102], ["Ge", 0.6264, 0.6236, 0.3102], ["Ge", 0.8736, 0.8764, 0.3102], ["Ge", 0.0014, 0.9986, 0.2649], ["Ge", 0.2486, 0.2514, 0.2649], ["Ge", 0.0014, 0.4986, 0.2649], ["Ge", 0.2486, 0.7514, 0.2649], ["Ge", 0.5014, 0.9986, 0.2649], ["Ge", 0.7486, 0.2514, 0.2649], ["Ge", 0.5014, 0.4986, 0.2649], ["Ge", 0.7486, 0.7514, 0.2649], ["Ge", 0.3736, 0.1236, 0.2206], ["Ge", 0.3736, 0.6236, 0.2206], ["Ge", 0.8736, 0.1236, 0.2206], ["Ge", 0.8736, 0.6236, 0.2206], ["Si", 0.1264, 0.3764, 0.2206], ["Si", 0.1264, 0.8764, 0.2206], ["Si", 0.6264, 0.3764, 0.2206], ["Si", 0.6264, 0.8764, 0.2206], ["Si", 0.2486, 0.9986, 0.1773], ["Si", 0.2486, 0.4986, 0.1773], ["Si", 0.7486, 0.9986, 0.1773], ["Si", 0.7486, 0.4986, 0.1773], ["Ge", 0.0014, 0.2514, 0.1773], ["Ge", 0.0014, 0.7514, 0.1773], ["Ge", 0.5014, 0.2514, 0.1773], ["Ge", 0.5014, 0.7514, 0.1773], ["Ge", 0.1264, 0.1236, 0.133], ["Ge", 0.3736, 0.3764, 0.133], ["Ge", 0.1264, 0.6236, 0.133], ["Ge", 0.3736, 0.8764, 0.133], ["Ge", 0.6264, 0.1236, 0.133], ["Ge", 0.8736, 0.3764, 0.133], ["Ge", 0.6264, 0.6236, 0.133], ["Ge", 0.8736, 0.8764, 0.133], ["Ge", 0.0003, 1.0, 0.0858], ["Ge", 0.2508, 0.2491, 0.0859], ["Ge", 0.0031, 0.4972, 0.0896], ["Ge", 0.251, 0.7479, 0.0882], ["Ge", 0.4989, 0.0015, 0.0861], ["Ge", 0.7513, 0.2442, 0.0865], ["Ge", 0.5035, 0.4969, 0.0854], ["Ge", 0.7446, 0.7551, 0.086], ["Ge", 0.3645, 0.1149, 0.0386], ["Ge", 0.371, 0.6211, 0.0412], ["Ge", 0.8727, 0.1197, 0.0373], ["Ge", 0.8749, 0.621, 0.0472], ["Si", 0.1263, 0.3775, 0.0437], ["Si", 0.1279, 0.8725, 0.0448], ["Si", 0.6278, 0.3657, 0.0419], ["Si", 0.6231, 0.885, 0.0391], ["Si", 0.2488, 0.9749, 0.9963], ["Si", 0.2229, 0.517, 0.0003], ["Si", 0.7299, 0.0175, 0.9922], ["Si", 0.775, 0.4769, 0.0066], ["Ge", 0.9875, 0.275, 0.9964], ["Ge", 0.0187, 0.7284, 0.0037], ["Ge", 0.5114, 0.2258, 0.9947], ["Ge", 0.4678, 0.7789, 0.9988], ["O", 0.7123, 0.6734, 0.4804], ["O", 0.5091, 0.7168, 0.9491], ["O", 0.5385, 0.0356, 0.4923], ["Al", 0.3953, 0.8719, 0.7774], ["Sc", 0.891, 0.0533, 0.8239], ["O", 0.4483, 0.3983, 0.7142], ["Sc", 0.3775, 0.1643, 0.8811], ["O", 0.2489, 0.3844, 0.7917], ["O", 0.1722, 0.6944, 0.5635], ["O", 0.8219, 0.7722, 0.7717], ["Sc", 0.6667, 0.8642, 0.7723], ["Sc", 0.8705, 0.7604, 0.6273], ["Sc", 0.8035, 0.6703, 0.837], ["O", 0.5167, 0.9013, 0.6532], ["Sc", 0.8276, 0.6481, 0.7272], ["O", 0.629, 0.7357, 0.8175], ["Al", 0.2985, 0.5095, 0.8201], ["O", 0.3569, 0.1865, 0.7196], ["O", 0.1665, 0.041, 0.9621], ["O", 0.6799, 0.5094, 0.8154], ["O", 0.0881, 0.5117, 0.897], ["O", 0.407, 0.8597, 0.4643], ["O", 0.0871, 0.1151, 0.8281], ["O", 0.906, 0.8029, 0.5611], ["Sc", 0.6746, 0.6308, 0.9209], ["O", 0.3053, 0.7787, 0.6432], ["O", 0.8768, 0.057, 0.5448], ["O", 0.3206, 0.5026, 0.8747], ["O", 0.6917, 0.2958, 0.497], ["O", 0.435, 0.9939, 0.5649], ["O", 0.2602, 0.8972, 0.8092], ["O", 0.0295, 0.2607, 0.9422], ["O", 0.0226, 0.581, 0.4899], ["O", 0.6591, 0.5191, 0.5546], ["O", 0.0201, 0.0085, 0.6823], ["O", 0.3589, 0.9155, 0.726], ["Sc", 0.5485, 0.5964, 0.6027], ["O", 0.7929, 0.3052, 0.5982], ["Al", 0.2916, 0.0484, 0.713], ["O", 0.7337, 0.7797, 0.8885], ["O", 0.6408, 0.1469, 0.5682], ["O", 0.0342, 0.3148, 0.7612], ["Sc", 0.0988, 0.4909, 0.7604], ["O", 0.4512, 0.2596, 0.6223], ["O", 0.7006, 0.5512, 0.9732], ["O", 0.7285, 0.6664, 0.6099], ["O", 0.0013, 0.2686, 0.677], ["Al", 0.1002, 0.6479, 0.8651], ["Sc", 0.3161, 0.6015, 0.5356], ["O", 0.4673, 0.7385, 0.7581], ["Sc", 0.3578, 0.2986, 0.6708], ["O", 0.7858, 0.3008, 0.9048], ["O", 0.409, 0.1894, 0.8219], ["O", 0.0798, 0.1497, 0.602], ["O", 0.7304, 0.9633, 0.8215], ["Sc", 0.9061, 0.3909, 0.7129], ["Al", 0.0325, 0.5422, 0.6531], ["O", 0.8987, 0.833, 0.4629], ["Al", 0.6634, 0.9646, 0.6598], ["O", 0.774, 0.9223, 0.6213], ["Sc", 0.7085, 0.1708, 0.7226], ["O", 0.1758, 0.0706, 0.7487], ["Sc", 0.4356, 0.7679, 0.688], ["Sc", 0.5089, 0.8574, 0.529], ["O", 0.4292, 0.4828, 0.572], ["O", 0.2259, 0.3279, 0.6306], ["Sc", 0.5963, 0.883, 0.8607], ["Sc", 0.6397, 0.2094, 0.9115], ["O", 0.1647, 0.5939, 0.8141], ["O", 0.6288, 0.4397, 0.6342], ["O", 0.5581, 0.0696, 0.8801], ["Sc", 0.7781, 0.3551, 0.8422], ["Sc", 0.3276, 0.3391, 0.5751], ["Al", 0.5541, 0.4675, 0.8469], ["Sc", 0.7993, 0.2194, 0.5448], ["Sc", 0.416, 0.2857, 0.7663], ["O", 0.5396, 0.5701, 0.8874], ["O", 0.4303, 0.8159, 0.8708], ["O", 0.9635, 0.7255, 0.8602], ["O", 0.2267, 0.715, 0.4882], ["Al", 0.5098, 0.1189, 0.5398], ["O", 0.3511, 0.8809, 0.9792], ["O", 0.0672, 0.9513, 0.4997], ["Sc", 0.9282, 0.4134, 0.9111], ["Al", 0.1707, 0.7618, 0.6136], ["O", 0.8767, 0.5304, 0.6693], ["O", 0.3763, 0.349, 0.4545], ["O", 0.4626, 0.5393, 0.4901], ["Sc", 0.0282, 0.1556, 0.7247], ["Sc", 0.7977, 0.4801, 0.6074], ["O", 0.2179, 0.7426, 0.8845], ["O", 0.7078, 0.9432, 0.7149], ["Sc", 0.5494, 0.4134, 0.5239], ["O", 0.8823, 0.3972, 0.4601], ["O", 0.2732, 0.4565, 0.9575], ["Sc", 0.5926, 0.4805, 0.694], ["O", 0.7693, 0.189, 0.8227], ["Al", 0.8028, 0.9295, 0.5644], ["O", 0.7807, 0.9577, 0.9506], ["Al", 0.1113, 0.0287, 0.6374], ["Sc", 0.059, 0.7562, 0.519], ["Sc", 0.8913, 0.8594, 0.91], ["O", 0.4759, 0.2469, 0.9395], ["O", 0.1864, 0.1921, 0.4943], ["O", 0.9238, 0.5267, 0.7582], ["O", 0.9648, 0.7724, 0.955], ["O", 0.2607, 0.0531, 0.6583], ["Sc", 0.3923, 0.6636, 0.9031], ["O", 0.8808, 0.7796, 0.6895], ["Sc", 0.6312, 0.2504, 0.6215], ["Al", 0.2852, 0.8761, 0.8657], ["O", 0.1545, 0.9149, 0.603], ["Al", 0.0734, 0.2916, 0.6284], ["O", 0.2651, 0.0229, 0.8843], ["O", 0.8828, 0.4004, 0.9825], ["O", 0.9615, 0.3509, 0.8501], ["O", 0.8678, 0.1088, 0.7438], ["Al", 0.2177, 0.4233, 0.9069], ["O", 0.9592, 0.0112, 0.8851], ["O", 0.0213, 0.433, 0.6115], ["O", 0.1049, 0.5006, 0.6995], ["O", 0.0494, 0.6884, 0.6362], ["O", 0.6562, 0.1221, 0.6641], ["O", 0.2156, 0.2739, 0.8851], ["O", 0.1278, 0.6193, 0.9878], ["O", 0.7379, 0.3428, 0.71], ["O", 0.2119, 0.4492, 0.5427], ["Sc", 0.9015, 0.9214, 0.7262], ["O", 0.8926, 0.5566, 0.5597], ["O", 0.8064, 0.5391, 0.886], ["O", 0.6794, 0.8549, 0.5416], ["O", 0.4448, 0.2599, 0.5351], ["Al", 0.1372, 0.9951, 0.7948], ["O", 0.5866, 0.3187, 0.8591], ["O", 0.9944, 0.9432, 0.7829], ["Sc", 0.0554, 0.121, 0.5354], ["Sc", 0.1035, 0.1089, 0.9068], ["O", 0.5154, 0.9505, 0.8002], ["O", 0.4499, 0.719, 0.5608], ["Sc", 0.1063, 0.2873, 0.8226], ["O", 0.6414, 0.1297, 0.9771], ["O", 0.6544, 0.6032, 0.7362], ["Sc", 0.7622, 0.6702, 0.5411], ["Sc", 0.03, 0.4516, 0.5427], ["O", 0.5045, 0.6226, 0.6646], ["O", 0.5768, 0.2034, 0.762], ["Sc", 0.3619, 0.941, 0.6194], ["Al", 0.5682, 0.6231, 0.7831], ["O", 0.4533, 0.5202, 0.8051], ["Sc", 0.5924, 0.1252, 0.8179], ["O", 0.9746, 0.2789, 0.5345]]}, "definitions": "The barrier for holes is the channel's valence edge less the insulator's, and that for electrons is the insulator's conduction edge less the channel's. By our own rule, the glass's valence edge passes over one filled level for every 20 anions, which in oxides usually puts it 0.2 to 0.7 eV under the highest, and with nitrogen can put it further. Its conduction edge passes over up to as many empty levels that are spread over fewer than ten atoms.", "run_times": ["r²SCAN and HSE06 on the channel's crystal in our DFT code (8 atoms): 227 s on 16 vCPUs (AMD EPYC).", "melt, quench and vibrations of the glass with PET-MAD, 6 runs (110 atoms): 3,512 to 3,776 s each on 4 vCPUs (AMD EPYC).", "r²SCAN relaxation of the glass in our DFT code, 6 runs (110 atoms): 151 to 468 s each on 16 vCPUs (AMD EPYC).", "levels of the glass in our DFT code, once with HSE06 and twice with dielectric-dependent PBE0, 6 runs (110 atoms): 297 to 659 s each on 16 vCPUs (AMD EPYC, Intel Xeon).", "melt and quench of the insulator on the channel with PET-MAD, 10 runs (239 atoms): 476 to 1,317 s each on 16 vCPUs (AMD EPYC, Intel Xeon).", "r²SCAN relaxation of the stack in our DFT code, 10 runs (239 atoms): 188 to 323 s each on 16 vCPUs (AMD EPYC, Intel Xeon)."]}